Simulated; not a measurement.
{"formula": "YTa2Fe2", "space_group": "I4/mmm", "property": "magnetic ordering temperature, exchange couplings and magnons", "method": {"name": "r²SCAN linear response, with a classical Monte Carlo", "program": "The DFT code and UppASD 6.0.2"}, "notes": ["The spins are turned slightly, with all the electrons free to relax, and the energy is mapped on E = −Σ J e·e over pairs of unit vectors, so a positive J favours parallel spins.", "The model leaves out anisotropy, which can hold a collinear order against a small gain.", "The Curie–Weiss temperature is much rougher than an ordering temperature, and can have the wrong sign where couplings compete.", "A coupling's neighbours are the number of such pairs that an atom of its first site has, on average.", "The values leave out spin–orbit coupling.", "The remaining notes are on the crystal's structure and ground state.", "r²SCAN puts the magnetic metals Cr, Fe and Co too low in energy beside many of their compounds, so one that has been made can seem unstable, most of all where that element is among its competing phases.", "r²SCAN can give a metal moments that are too large, or that the real one lacks, and can choose the wrong order."], "caution": "Some of these results are doubtful; see the notes after them.", "values": {"neel_temperature_K": null, "mean_field_temperature_K": null, "curie_weiss_temperature_K": -597, "model_keeps_the_order": false, "magnon_bandwidth_meV": null, "mean_spins_by_hirshfeld_partitioning_μB": {"Fe": 1.23}, "chief_couplings": [{"pair": "Fe–Fe", "distance_Å": 2.25, "neighbours": 1, "spins": "opposed", "J_meV": -27.7}, {"pair": "Fe–Fe", "distance_Å": 4.07, "neighbours": 4, "spins": "opposed", "J_meV": -21.8}, {"pair": "Fe–Fe", "distance_Å": 4.79, "neighbours": 4, "spins": "opposed", "J_meV": -1.1}, {"pair": "Fe–Fe", "distance_Å": 5.83, "neighbours": 8, "spins": "parallel", "J_meV": -4.9}, {"pair": "Fe–Fe", "distance_Å": 5.98, "neighbours": 4, "spins": "parallel", "J_meV": 2.1}, {"pair": "Fe–Fe", "distance_Å": 7.76, "neighbours": 1, "spins": "opposed", "J_meV": -4.6}, {"pair": "Fe–Fe", "distance_Å": 7.84, "neighbours": 4, "spins": "opposed", "J_meV": -3.1}]}, "structure": {"cell": {"a": 4.229, "c": 10.011}, "sites": [["Y", "2a", 0, 0, 0], ["Ta", "4d", 0, 0.5, 0.25], ["Fe", "4e", 0, 0, 0.3878]], "relaxed_in": "r²SCAN", "starting_structure": "a calculated one from the Alexandria database"}, "ground_state": {"method": "r²SCAN", "program": "dft", "energy_above_hull_meV_per_atom": 196, "magnetic_order": "antiferromagnetic"}, "notes_on_the_results": {"notes": ["The state that began with all its spins parallel has lost its moments, and lies 21 meV per spin above this order in r²SCAN, which is far less than parallel spins do in the model. So its spins don't follow the model, and none of these values can be relied on.", "In this calculation it is a metal. The spins of Fe are given the atoms' own moments, by Hirshfeld's partitioning, since the DFT code's figure for the moment that turns with each is much smaller, or of the other sign. The magnons depend on that choice, and are rough.", "All of one atom's couplings add up to: Fe +107 meV. In such a sum each counts as positive where it favours this order. The model fades them out between 12 and 24 Å, and each sum is of the faded ones, though the chief couplings are given whole. In the model, parallel spins lie 131 meV per spin above this order, with the structure held.", "Cooled in UppASD, the model ends in another collinear order, 6.7 meV per spin below this order. That gain is 11.2% of the cooled state's energy. In that state the Fe–Fe pairs at 2.25 Å that are opposed in this order have a mean cosine of +1.00, and the Fe–Fe pairs at 5.83 Å that are parallel in this order have a mean cosine of −1.00.", "In a classical Monte Carlo (UppASD) the cooled state orders at 348 K, against 466 K in mean field. Since that state isn't the collinear order that was calculated, neither of its temperatures is given as a value. Couplings from small turns may not hold so far from the calculated order, so they suggest only that turning some spins would lower it.", "The response is on a k-mesh of 1,125 points, with a smearing of 0.1 eV.", "A metal's distant couplings converge slowly. In our test on 142 metals of up to 16 atoms, by the force theorem, a k-mesh 1.5 times as fine, with the couplings faded out by 36 Å, changed the mean-field temperature by a median 1%. It changed those stiffnesses and magnon speeds that we would give as values by a median 3%, and one in ten by over 14%, and it reversed the order's stability against small turns in 9 of the metals."]}, "run_times": {"this_property": ["r²SCAN single point (5 atoms, 200 k-points, spin-polarised, light settings): 7 s on 4 vCPUs (AMD EPYC).", "r²SCAN single point with exchange couplings (5 atoms, 1,125 k-points, spin-polarised): 6.9 min on 8 vCPUs (Intel Xeon).", "UppASD, classical Heisenberg Monte Carlo temperature scan with the model's ground state (2 spins and 1,285 couplings per cell, supercells of some thousands of spins): 5.0 min on 4 vCPUs (Intel Xeon).", "Together these used 76 vCPU-minutes."]}}